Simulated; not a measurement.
{"title": "On chlorinated monoclinic HfO₂(-111), with 9.2 Cl per nm², one Hf atom takes 3 dmae in exchange for the surface's halide", "sort": "ligand exchange", "process": "A model of a step in thermal atomic layer etching. Materials and reagents are varied systematically, so this pair needn't be a known or workable etch.", "surface": "chlorinated monoclinic HfO₂(-111), with 9.2 Cl per nm². The reacting atom is one of the top Hf atoms, chosen for its bonds to Cl. As prepared it has 4 O and 3 Cl as neighbours, of which no Cl is terminal. But the starting surface here is a rebuilt form that a search found, 0.76 eV below the prepared one in r²SCAN+rVV10, in which the Hf atom has already come out onto the surface, 3.2 Å from its site, and has 5 Cl and 1 O as neighbours. Some O and Cl have also changed sites.", "notation": "Each energy is that of its equation's right side less the left, so it's negative where energy is released. What isn't in square brackets is a gas. dmae is 2-dimethylaminoethoxide.", "series": [{"series": "On chlorinated monoclinic HfO₂(-111), with 9.2 Cl per nm², one Hf atom takes 3 of an anionic ligand in exchange for the surface's halide", "what_changes": "the ligand", "here": "dmae"}, {"series": "On chlorinated monoclinic HfO₂(-111), with 9.2 Cl per nm², one Hf atom takes one dmae after another", "what_changes": "their number", "here": 3}], "method": {"slab": "The slab was cut from the bulk crystal, with 3 trilayers, of which the lowest is held. Some of the top layer's O were each exchanged for two Cl, at places that were sought with the learned potential PET-MAD and ranked in r²SCAN+rVV10. Its back has the same ending, which is held too. For this record DFT relaxed all but the 42 held atoms of the slab's 120 (Hf₃₆O₆₀Cl₂₄), in a periodic cell of 11.87 by 12.09 Å at 114° (1.31 nm²) that is 30 Å high.", "dft": "Plane-wave PAW DFT in our DFT code, with a cutoff of 570 eV (around which the plane waves fade out), the Γ point alone, Gaussian smearing of 0.02 eV and a dipole correction. Each gas is one molecule in a box, at the same cutoff. Structures were converged on r²SCAN+rVV10's own forces, to 0.03 eV/Å unless a doubt says otherwise, by our optimiser, in which a learned potential only chooses the next point. Each energy is then a single point with a search for lower electronic states, magnetic ones included. The values in HSE06-D3(BJ), rev-vdW-DF2, RPBE and ωB97M-V are such single points on r²SCAN+rVV10's structures, and not those methods' own minima or saddles. RPBE has no dispersion term, so can put a state that dispersion binds, as it does a large adsorbed molecule, far too high.", "search": "Each changed surface was searched with the potential PET-MAD-S 1.6, learned from r²SCAN without spin, with D3(BJ) added, in 288 to 624 relaxations from random starts, short hot dynamics, ligands placed anew and hops of anions. Only forms in which every ligand is whole and bonded to the reacting atom, and no other metal atom has moved by over 1.6 Å, were counted. Those counts include a deeper search, from new starts and with more moves of anions, for the starting surface, the surface with 2 dmae on its Hf atom and 2 Cl fewer, the surface with 3 dmae on its Hf atom and 3 Cl fewer and the surface without its Hf atom and 4 Cl. The prepared surface stays the start unless DFT puts another form over 0.1 eV lower. The vacancy was also searched without the limit on moves, which gained 0.1 eV at most. More starts were then made from these states' forms and their relatives' (with other ligands, or more or fewer, on this slab or a like one), and most were first relaxed and ranked with a second learned potential. Such a start led DFT to the given form of [the starting surface], [the surface with 2 dmae on its Hf atom and 2 Cl fewer] and [the surface with 3 dmae on its Hf atom and 3 Cl fewer]. This record's counts and times leave out that ranking, and the starts that weren't kept. Molecules' shapes and spins were searched with the learned potential OrbMol-v2. DFT relaxed the lowest one or few of each, and its own lowest is given. A lower form may exist."}, "known_errors": ["This sort missed our check against the temperatures at which chlorosilanes and TiCl₄ begin to etch fluoride powders, which tests only an order. Over 17 cases, the energy of an atom's whole removal from one flat face in r²SCAN+rVV10 put 28 of 38 like pairs (74%) in the measured order, where the mark was 75% and chance gives 50%. Those cases rest on seven slabs, and no other ligand or sort of surface was tested.", "A search with twice the effort and another seed led DFT to a form of one of the changed surfaces over 0.1 eV lower in 11 of 46 repeated cases (by up to 1.33 eV). Those repeats were made without any deeper search. On halides, slabs with 1.5 to 2.1 times the atoms changed 12 cases' energies by 0.076 eV on average (2.1% of their mean size), and by at most 0.22. VASP, on the same structures and where it found the same total moments, changed 26 cases' energies by 0.035 eV on average (1.3% of their mean size), and by at most 0.18. A finer k-mesh changed 24 cases' energies by 0.007 eV on average (0.2% of their mean size), and by at most 0.08.", "With two or more ligands on the atom, one search alone can miss a far lower form. ", "Molecules and crystals passed our check of the changes between like cases, against measured or tabulated enthalpies, which include the vibrations that these energies lack. r²SCAN+rVV10's mean errors, with their shares of the enthalpies' mean size, were 0.17 eV (5%) for 19 sublimations of halides, 0.10 eV (9%) for 13 gaseous dimers and adducts, 0.31 eV (33%) for 9 gas reactions that each exchange two to four F for Cl (half of it from InF₃ alone) and 0.33 eV (35%) for 4 reactions that form gaseous acetylacetonates. In the first two groups its values mostly lie above the enthalpies. On r²SCAN+rVV10's structures the four shares were 4, 8, 50 and 52% in HSE06-D3(BJ); 11, 10, 39 and 46% in rev-vdW-DF2; 43, 42, 41 and 53% in RPBE; 4, 5, 35 and 24% in ωB97M-V.", "Energies are electronic ones, extrapolated to no smearing, with no zero-point, thermal or entropy terms and no spin–orbit coupling. They hold for this slab and coverage, and the slab's size wasn't varied for this case.", "These are differences between minima. No barrier was calculated, nor any decomposition of the ligands, and each gas is the one written molecule, though some would condense or form larger ones."], "doubts": ["Its Cl are crowded, as close as about 3 Å, so taking one off also releases strain."], "values": [{"quantity": "energy to take up the last ligand from its acid", "definition": "[the surface with 2 dmae on its Hf atom and 2 Cl fewer] + Hdmae → [the surface with 3 dmae on its Hf atom and 3 Cl fewer] + HCl", "eV": {"r²SCAN+rVV10": 0.0, "HSE06-D3(BJ)": 0.04, "rev-vdW-DF2": 0.0, "RPBE": 0.6, "ωB97M-V": -0.07}, "agreement": "The 4 methods with dispersion disagree on the sign, and span 0.11 eV."}, {"quantity": "energy for the atom to leave with its ligands", "definition": "[the surface with 3 dmae on its Hf atom and 3 Cl fewer] → [the surface without its Hf atom and 4 Cl] + HfCl(dmae)₃", "eV": {"r²SCAN+rVV10": 2.77, "HSE06-D3(BJ)": 3.12, "rev-vdW-DF2": 2.37, "RPBE": 0.07, "ωB97M-V": 3.09}, "agreement": "The 4 methods with dispersion agree on the sign, and span 0.75 eV, or 27% of r²SCAN+rVV10's value. RPBE, without dispersion, has the same sign as r²SCAN+rVV10."}, {"quantity": "energy for the atom to leave as its plain halide", "definition": "[the starting surface] → [the surface without its Hf atom and 4 Cl] + HfCl₄", "eV": {"r²SCAN+rVV10": 2.27, "HSE06-D3(BJ)": 2.53, "rev-vdW-DF2": 1.85, "RPBE": 0.02, "ωB97M-V": 2.51}, "agreement": "The 4 methods with dispersion agree on the sign, and span 0.68 eV, or 30% of r²SCAN+rVV10's value."}, {"quantity": "energy of the whole removal from this site", "definition": "[the starting surface] + 3 Hdmae → [the surface without its Hf atom and 4 Cl] + HfCl(dmae)₃ + 3 HCl", "eV": {"r²SCAN+rVV10": 1.65, "HSE06-D3(BJ)": 2.22, "rev-vdW-DF2": 1.37, "RPBE": 1.13, "ωB97M-V": 1.69}, "agreement": "The 4 methods with dispersion agree on the sign, and span 0.85 eV, or 52% of r²SCAN+rVV10's value. RPBE, without dispersion, has the same sign as r²SCAN+rVV10."}], "notes": ["Around the vacancy, 1 of the surface's own O has changed site. That state's energy includes this, on which the methods can differ much."], "states": {"about": "All of these are r²SCAN+rVV10's, unless a key names another method. An atom's number is its place in the cell, and a bonded neighbour is any atom within about 1.3 times the sum of the covalent radii. A slab's gap and edges are those of the whole thin slab at its k-points, surface states and underside included, so they aren't the material's own. Where a molecule has no bound empty level, its LUMO is a state of its box. The dipole is the whole cell's, and is positive where its positive end is on top. Numbers differ from state to state. Positions are those of the reacting atom, its ligands and their bonded neighbours, or of the atoms around a vacancy, with the vacuum along +z.", "each": [{"state": "the starting surface", "formula": "Hf₃₆O₆₀Cl₂₄", "other_starts_relaxed_by_dft_lie_higher_by_eV": [0.72, 0.72, 0.75, 0.76], "bonded_neighbours_Å": {"Hf107": "O104 2.06, Cl109 2.29, Cl110 2.34, Cl120 2.50, Cl114 2.52, Cl116 2.86"}, "bonds_that_tie_it_to_the_surface_Å": {"Hf107": [2.06, 2.5, 2.52, 2.86]}, "bader_charges_e": {"Hf107": 2.5}, "gap_eV": {"r²SCAN+rVV10": 3.55, "HSE06-D3(BJ)": 4.51}, "band_edges_from_the_vacuum_eV": {"r²SCAN+rVV10": {"highest_filled": -7.9, "lowest_empty": -4.36}, "HSE06-D3(BJ)": {"highest_filled": -8.5, "lowest_empty": -4.0}}, "dipole_e_Å": -0.1, "positions_Å": "O104 6.71 9.08 15.71; Hf107 6.29 8.54 17.65; Cl109 7.94 8.76 19.23; Cl110 4.61 7.65 19.00; Cl114 7.03 6.25 16.92; Cl116 3.93 8.69 16.04; Cl120 5.54 10.93 17.63"}, {"state": "the surface with 2 dmae on its Hf atom and 2 Cl fewer", "formula": "Hf₃₆C₈H₂₀N₂O₆₂Cl₂₂", "other_starts_relaxed_by_dft_lie_higher_by_eV": [0.44, 0.49, 0.53, 1.4, 1.46, 1.58, 1.71], "bonded_neighbours_Å": {"Hf107": "O135 1.88, O104 2.10, O119 2.15, Cl118 2.38, Cl113 2.92, Cl114 3.01, N122 2.40"}, "bonds_that_tie_it_to_the_surface_Å": {"Hf107": [2.1, 2.92, 3.01]}, "ligands'_bonds_to_metal_atoms_Å": ["dmae: O119–Hf101 2.17, O119–Hf107 2.15, N122–Hf107 2.40", "dmae: O135–Hf107 1.88"], "rise_from_its_starting_place_Å": 0.17, "bader_charges_e": {"Hf107": 2.6, "O119": -1.25, "N122": -1.09, "O135": -1.2, "N138": -1.05, "sum over the ligands": -1.14}, "gap_eV": {"r²SCAN+rVV10": 2.39, "HSE06-D3(BJ)": 3.45}, "dipole_e_Å": 1.04}, {"state": "the surface with 3 dmae on its Hf atom and 3 Cl fewer", "formula": "Hf₃₆C₁₂H₃₀N₃O₆₃Cl₂₁", "other_starts_relaxed_by_dft_lie_higher_by_eV": [0.45, 0.48, 0.51, 1.65, 1.78, 1.89, 2.12], "bonded_neighbours_Å": {"Hf107": "O150 1.90, O134 1.90, O104 2.13, O118 2.18, N121 2.39, Cl112 2.85, Cl114 3.15"}, "bonds_that_tie_it_to_the_surface_Å": {"Hf107": [2.13, 2.85, 3.15]}, "ligands'_bonds_to_metal_atoms_Å": ["dmae: O118–Hf101 2.15, O118–Hf107 2.18, N121–Hf107 2.39", "dmae: O134–Hf107 1.90", "dmae: O150–Hf107 1.90"], "rise_from_its_starting_place_Å": 0.19, "bader_charges_e": {"Hf107": 2.65, "O118": -1.25, "N121": -1.09, "O134": -1.23, "N137": -1.04, "O150": -1.23, "N153": -1.04, "sum over the ligands": -1.82}, "gap_eV": {"r²SCAN+rVV10": 2.28, "HSE06-D3(BJ)": 3.33}, "band_edges_from_the_vacuum_eV": {"r²SCAN+rVV10": {"highest_filled": -4.79, "lowest_empty": -2.51}, "HSE06-D3(BJ)": {"highest_filled": -5.46, "lowest_empty": -2.14}}, "dipole_e_Å": 1.23, "positions_Å": "Hf101 5.33 10.71 15.04; O104 6.73 9.13 15.73; Hf107 6.47 8.90 17.84; Cl112 7.00 6.28 16.84; Cl114 3.85 8.72 16.10; O118 5.57 10.77 17.17; C119 4.80 11.58 18.04; C120 4.82 10.97 19.43; N121 6.14 10.38 19.68; C122 6.11 9.67 20.97; C123 7.19 11.41 19.72; H124 5.20 12.60 18.03; H125 3.77 11.64 17.70; H126 4.58 11.73 20.19; H127 4.09 10.16 19.52; H128 5.24 9.02 20.99; H129 7.01 9.08 21.09; H130 6.04 10.40 21.79; H131 6.97 12.15 20.50; H132 7.27 11.91 18.76; H133 8.15 10.93 19.93; O134 5.09 7.91 18.69; C135 4.28 6.82 19.02; C136 3.81 6.87 20.46; N137 3.06 8.08 20.79; C138 1.84 8.21 20.01; C139 2.76 8.10 22.21; H140 3.41 6.80 18.34; H141 4.83 5.89 18.87; H142 3.21 5.96 20.65; H143 4.69 6.83 21.11; H144 2.07 8.30 18.95; H145 1.31 9.11 20.32; H146 1.16 7.35 20.14; H147 2.25 9.03 22.46; H148 3.69 8.05 22.79; H149 2.12 7.26 22.53; O150 8.10 8.56 18.76; C151 9.07 8.11 19.66; C152 8.93 6.62 19.92; N153 7.71 6.28 20.64; C154 7.85 6.50 22.07; C155 7.31 4.91 20.38; H156 10.06 8.32 19.25; H157 8.98 8.68 20.60; H158 8.91 6.13 18.95; H159 9.83 6.27 20.45; H160 8.17 7.52 22.27; H161 6.89 6.34 22.57; H162 8.59 5.81 22.52; H163 8.05 4.18 20.73; H164 7.16 4.77 19.31; H165 6.36 4.70 20.89"}, {"state": "Hdmae", "formula": "C₄H₁₁NO", "bonded_neighbours_Å": {"H1": "O2 0.97"}, "bader_charges_e": {"H1": 0.57, "O2": -1.14, "N5": -1.05}}, {"state": "HCl", "formula": "HCl", "bonded_neighbours_Å": {"H1": "Cl2 1.28"}, "bader_charges_e": {"H1": 0.29, "Cl2": -0.29}}, {"state": "the surface without its Hf atom and 4 Cl", "formula": "Hf₃₅O₆₀Cl₂₀", "other_starts_relaxed_by_dft_lie_higher_by_eV": [0.0, 0.34, 0.34, 0.5], "bonded_neighbours_Å": {"Cl115": "Hf94 2.48, Hf101 2.60", "O104": "Hf88 1.93, Hf101 1.98", "Hf101": "O104 1.98, O98 1.98, O77 2.00, O93 2.15, O87 2.29, Cl115 2.60", "Hf94": "O99 2.06, O85 2.11, O82 2.12, O93 2.16, O73 2.22, Cl115 2.48, Cl111 2.68", "Cl108": "Hf59 2.53, Hf89 2.55", "Cl109": "Hf95 2.54, Hf100 2.62", "Hf89": "O105 2.04, O80 2.05, O85 2.20, O83 2.25, O71 2.34, Cl114 2.38, Cl108 2.55", "Hf88": "O104 1.93, O84 2.08, O92 2.14, O79 2.20, O72 2.24, O87 2.26, Cl113 2.69"}, "gap_eV": {"r²SCAN+rVV10": 3.48, "HSE06-D3(BJ)": 4.45}, "dipole_e_Å": 0.34, "positions_Å": "Hf88 2.24 9.04 14.48; Hf89 7.80 5.41 14.71; Hf94 8.46 9.37 14.71; Hf101 5.12 10.62 14.81; O104 3.85 9.27 15.52; Cl108 5.81 6.82 13.96; Cl109 3.71 5.14 16.27; Cl115 6.57 9.03 16.29"}, {"state": "HfCl(dmae)₃", "formula": "HfC₁₂H₃₀N₃O₃Cl", "other_starts_relaxed_by_dft_lie_higher_by_eV": [0.05], "bonded_neighbours_Å": {"Hf1": "O3 1.98, O35 1.99, O19 2.01, Cl2 2.47, N22 2.58, N6 2.59, N38 2.60"}, "bader_charges_e": {"Hf1": 2.62, "Cl2": -0.72, "O3": -1.22, "N6": -1.06, "O19": -1.23, "N22": -1.07, "O35": -1.23, "N38": -1.07}, "homo_lumo_gap_eV": {"r²SCAN+rVV10": 5.38, "HSE06-D3(BJ)": 5.87}, "positions_Å": "Hf1 9.95 9.57 9.37; Cl2 8.20 10.18 11.00; O3 11.47 9.82 10.62; C4 12.60 9.03 10.84; C5 12.55 7.83 9.90; N6 12.04 8.26 8.59; C7 13.01 9.13 7.92; C8 11.78 7.10 7.74; H9 12.64 8.68 11.87; H10 13.51 9.63 10.66; H11 11.85 7.09 10.29; H12 13.55 7.35 9.81; H13 13.97 8.63 7.78; H14 13.17 10.04 8.51; H15 12.61 9.42 6.95; H16 12.70 6.53 7.54; H17 11.05 6.46 8.23; H18 11.37 7.44 6.79; O19 10.29 10.35 7.55; C20 10.79 11.61 7.22; C21 11.15 12.37 8.49; N22 10.10 12.15 9.49; C23 10.53 12.68 10.79; C24 8.86 12.81 9.09; H25 10.05 12.17 6.63; H26 11.69 11.53 6.59; H27 11.29 13.44 8.29; H28 12.08 11.97 8.90; H29 9.76 12.46 11.53; H30 11.45 12.19 11.09; H31 10.68 13.77 10.73; H32 8.10 12.64 9.85; H33 9.02 13.89 8.96; H34 8.50 12.40 8.15; O35 9.52 7.64 9.59; C36 8.35 6.92 9.35; C37 7.26 7.86 8.84; N38 7.87 8.89 7.98; C39 8.30 8.30 6.72; C40 6.91 9.96 7.71; H41 8.54 6.12 8.62; H42 8.00 6.43 10.27; H43 6.48 7.30 8.29; H44 6.79 8.38 9.68; H45 9.01 7.49 6.91; H46 8.80 9.06 6.12; H47 7.45 7.89 6.16; H48 7.39 10.70 7.07; H49 6.61 10.43 8.64; H50 6.02 9.58 7.19"}, {"state": "HfCl₄", "formula": "HfCl₄", "bonded_neighbours_Å": {"Hf1": "Cl5 2.30, Cl4 2.30, Cl2 2.30, Cl3 2.30"}, "bader_charges_e": {"Hf1": 2.39, "Cl5": -0.6}}]}, "run_times": ["r²SCAN+rVV10 relaxation in our DFT code, with the learned potential PET-MAD choosing the steps, 33 runs (115 to 165 atoms): 49 to 306 s each on 16 vCPUs (AMD EPYC, AMD EPYC 9755, Intel Xeon).", "r²SCAN+rVV10 single point in our DFT code, with a search for lower electronic states, 33 runs (115 to 165 atoms): 109 to 658 s each on 16 vCPUs (AMD EPYC, AMD EPYC 9755, Intel Xeon).", "search for low forms with the learned potential PET-MAD and D3(BJ), 8 runs (115 to 165 atoms): 1,508 to 4,978 s each on 16 vCPUs (AMD EPYC, Intel Xeon).", "search for low forms with the learned potential PET-MAD and D3(BJ), 3 runs (115 to 120 atoms): 1,703 to 2,134 s each on 32 vCPUs (AMD EPYC, Intel Xeon).", "rev-vdW-DF2 single point in our DFT code, with a search for lower electronic states, 5 runs (115 to 165 atoms): 59 to 242 s each on 16 vCPUs (AMD EPYC, AMD EPYC 9755).", "RPBE single point in our DFT code, with a search for lower electronic states, 5 runs (115 to 165 atoms): 42 to 186 s each on 16 vCPUs (AMD EPYC, AMD EPYC 9755).", "HSE06-D3(BJ) single point in our DFT code, with a search for lower electronic states, 3 runs (120 to 165 atoms): 22 to 28 s each on one H100.", "ωB97M-V single point in our DFT code, with a search for lower electronic states, 3 runs (120 to 165 atoms): 61 to 77 s each on one H100.", "search for a molecule's low forms with the learned potential OrbMol-v2, 4 runs (2 to 50 atoms): 9 to 598 s each on 8 vCPUs (AMD EPYC, Intel Xeon).", "r²SCAN+rVV10 relaxation of a molecule in our DFT code, with the learned potential OrbMol-v2 choosing the steps, 5 runs (2 to 50 atoms): 13 to 244 s each on 16 vCPUs (AMD EPYC, Intel Xeon).", "r²SCAN+rVV10 single point of a molecule in our DFT code, with a search for lower electronic states, 3 runs (2 to 17 atoms): 37 to 51 s each on 8 vCPUs (AMD EPYC).", "rev-vdW-DF2 single point of a molecule in our DFT code, with a search for lower electronic states, 3 runs (2 to 17 atoms): 21 to 31 s each on 8 vCPUs (AMD EPYC).", "RPBE single point of a molecule in our DFT code, with a search for lower electronic states, 3 runs (2 to 17 atoms): 9 to 18 s each on 8 vCPUs (AMD EPYC).", "HSE06-D3(BJ) single point of a molecule in our DFT code, with a search for lower electronic states (17 atoms): 17 s on one H200.", "ωB97M-V single point of a molecule in our DFT code, with a search for lower electronic states, 2 runs (5 to 17 atoms): 16 to 19 s each on one H200.", "HSE06-D3(BJ) single point of a molecule in our DFT code, with a search for lower electronic states (2 atoms): 17 s on 8 vCPUs (AMD EPYC).", "ωB97M-V single point of a molecule in our DFT code, with a search for lower electronic states (2 atoms): 60 s on 8 vCPUs (AMD EPYC).", "HSE06-D3(BJ) single point in our DFT code, with a search for lower electronic states (115 atoms): 23 s on one H200.", "ωB97M-V single point in our DFT code, with a search for lower electronic states (115 atoms): 60 s on one H200.", "r²SCAN+rVV10 single point of a molecule in our DFT code, with a search for lower electronic states, 2 runs (50 atoms): 106 to 125 s each on 16 vCPUs (AMD EPYC).", "rev-vdW-DF2 single point of a molecule in our DFT code, with a search for lower electronic states (50 atoms): 140 s on 16 vCPUs (Intel Xeon).", "RPBE single point of a molecule in our DFT code, with a search for lower electronic states (50 atoms): 68 s on 16 vCPUs (Intel Xeon).", "HSE06-D3(BJ) single point of a molecule in our DFT code, with a search for lower electronic states, 2 runs (5 to 50 atoms): 12 to 17 s each on one H100.", "ωB97M-V single point of a molecule in our DFT code, with a search for lower electronic states (50 atoms): 37 s on one H100.", "HSE06-D3(BJ) single point in our DFT code, with a search for lower electronic states (115 atoms): 547 s on 16 vCPUs (AMD EPYC).", "ωB97M-V single point in our DFT code, with a search for lower electronic states (115 atoms): 2,744 s on 16 vCPUs (AMD EPYC)."]}